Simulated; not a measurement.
{"formula": "SrLu2F8", "space_group": "C2/m", "property": "Bader charges", "method": {"name": "r²SCAN, with Bader's analysis of the density", "program": "our DFT code", "known_error": "In our tests on over 100 crystals, our DFT code's and VASP's mean charges of an element differed by 0.01 e in the median, and by about 0.3 e at most, in perchlorates, where our DFT code's match a calculation with all the electrons."}, "notes": ["A Bader charge is not an oxidation state: in a salt it's usually smaller, and in an alloy it also counts how the atoms share the space.", "Our own script averages the atoms' charges, and gives any maximum of the density on a bond between two like atoms of a non-metal or metalloid to those atoms.", "The remaining notes are on the crystal's structure and ground state.", "r²SCAN puts Lu's filled 4f levels above fluorine's 2p band, so a fluoride's gap can be too narrow in r²SCAN. In our tests two Lu fluorides' gaps lay 1.2 to 1.3 eV under those with Y in place of Lu, against 0.2 to 0.3 in HSE06.", "The gap of a halide in r²SCAN is typically 25 to 35% too narrow, by our tests."], "structure": {"cell": {"a": 6.796, "b": 10.099, "c": 4.153, "beta": 101.27}, "sites": [["Sr", "2a", 0, 0, 0], ["Lu", "4h", 0, 0.3224, 0.5], ["F", "4g", 0, 0.2509, 0], ["F", "4i", 0.3833, 0, 0.2103], ["F", "8j", 0.1888, 0.1363, 0.5709]], "relaxed_in": "r²SCAN", "starting_structure": "a calculated one, made by putting other elements into a structure from the Materials Project or the Crystallography Open Database and relaxing it with the learned potential PET-OMat"}, "values": {"mean_charges_e": {"Sr": 1.76, "Lu": 2.37, "F": -0.81}, "mean_basin_volumes_Å3": {"Sr": 16.3, "Lu": 11.1, "F": 12.7}}, "ground_state": {"method": "r²SCAN", "program": "our DFT code", "energy_above_hull_meV_per_atom": 10, "magnetic_order": "none"}, "run_times": {"this_property": ["Our DFT code, r²SCAN single point with Bader charges (11 atoms, 288 k-points): 21 s on 4 vCPUs (Intel Xeon)."]}}